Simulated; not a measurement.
{"material": "β-Al₀.₇₅Ga₁.₂₅O₃/β-Al₀.₅Ga₁.₅O₃ on β-Ga₂O₃(−201)", "family": "junctions of β-Ga₂O₃'s alloys", "design": {"substrate": "beta-Ga2O3", "face": "-201", "first": "beta-Al0.75Ga1.25O3", "second": "beta-Al0.5Ga1.5O3"}, "junction": "β-Al₀.₇₅Ga₁.₂₅O₃/β-Al₀.₅Ga₁.₅O₃ on β-Ga₂O₃(−201)", "structure": "β-gallia", "substrate": "β-Ga₂O₃", "face": "(−201)", "method": {"program": "dft", "version": "0.2.0 for most permittivities and relaxations of superlattices", "settings": "PAW at 520 eV. Each layer is relaxed in r²SCAN as a strained bulk crystal. Its band edges are those of a dielectric-dependent hybrid, which is PBE0 with its share of exact exchange set once to the inverse of the layer's electronic permittivity in r²SCAN. r²SCAN adds the shifts from a finer k-mesh and from spin–orbit coupling. The potentials at the atoms of an r²SCAN superlattice line up the two layers, whose middles are held while the interfaces relax, and the barriers are the mean of its two interfaces'."}, "check_against_measurements": {"summary": "The barrier for electrons was compared with 10 measured junctions of β-(Al,Ga)₂O₃ on β-Ga₂O₃ (Bhuiyan et al., 2020, 2021 and 2023; Wakabayashi et al., 2018), each a valence offset from photoemission plus measured gaps, with up to 52% Al, which was rounded to eighths. Its mean error was 0.07 eV in a value and 0.12 eV in a change between two junctions, but nine of the ten come from one laboratory and are uncertain by 0.15 to 0.2 eV, and four are on (100), which isn't offered here since its calculated value depends by up to 0.2 eV on where the alloy's cell is cut. The barrier for holes, on which the type of alignment rests, failed its check, and the face's effect, alloys with In or more Al, other substrates and the gaps are unchecked.", "properties": {"barrier for electrons": {"bar": "met", "least_change_taken_as_resolved": "0.2 eV"}}, "failed": {"barrier for holes": "an error in a change of 0.133 eV, against a bar of 0.06 and 0.125 for predicting no change"}}, "warnings": "An alloy is one small ordered cell, the interfaces are undoped, and the atoms don't vibrate. Whether a layer could be grown, or would relax its strain, separate or take another structure, is untested.", "definitions": "The barrier for electrons is the second layer's conduction edge less the first's, and that for holes is the first's valence edge less the second's. Of the four methods, the last is the result, and the only one that the check against measurements speaks of. The substrate only sets the lattice in the plane. Strain is positive under tension, against a lattice that in an alloy is interpolated linearly between calculated ones.", "barriers_from_the_first_layer_into_the_second_eV": {"r²SCAN": {"electrons": -0.215, "holes": -0.021}, "HSE06": {"electrons": -0.203, "holes": -0.031}, "dielectric-dependent hybrid": {"electrons": -0.236, "holes": -0.087}, "that hybrid with spin–orbit coupling": {"electrons": -0.236, "holes": -0.087}}, "calculated_alignment": "between straddling and staggered, as one barrier is under 0.1 eV", "layers": [{"material": "β-Al₀.₇₅Ga₁.₂₅O₃", "is_an_ordered_model_of_an_alloy": true, "strains_along_the_cell_vectors_in_the_plane_percent": [1.42, 1.6], "principal_strains_in_the_plane_percent": [1.42, 1.6], "strain_along_the_growth_percent": -1.12, "mean_bonds_A": {"Al–O": 1.952, "Ga–O": 2.003, "Ga–O in tetrahedra": 1.851}, "electronic_permittivity_r2scan": 3.48, "share_of_exact_exchange": 0.288, "orbitals_of_the_edges_r2scan": {"valence": {"O 2p": 0.984, "Ga 3d": 0.01}, "conduction": {"O 2s": 0.306, "O 2p": 0.051, "Al 3s": 0.138, "Ga 4s": 0.497, "Ga 4p": 0.007}}, "gap_eV": {"r²SCAN": 3.48, "HSE06": 4.606, "dielectric-dependent hybrid": 5.731, "that hybrid with spin–orbit coupling": 5.731}, "structure_before_relaxing_A": {"symbols": ["O", "O", "O", "O", "O", "O", "O", "O", "O", "O", "O", "O", "Al", "Al", "Al", "Ga", "Ga", "Ga", "Ga", "Ga"], "cell": [[14.736743, 0.0, 0.0], [0.0, 3.039, 0.0], [3.354943, 0.0, 4.591424]], "positions": [[3.277479, 0.0, 0.996339], [10.645851, 1.5195, 0.996339], [13.043268, 0.0, 1.010113], [5.674897, 1.5195, 1.010113], [8.198485, 0.0, 1.216727], [15.566856, 1.5195, 1.216727], [9.893202, 0.0, 3.374697], [2.52483, 1.5195, 3.374697], [5.048419, 0.0, 3.581311], [12.41679, 1.5195, 3.581311], [14.814208, 0.0, 3.595085], [7.445836, 1.5195, 3.595085], [5.030622, 0.0, 0.027549], [12.398994, 1.5195, 0.027549], [13.061064, 0.0, 4.563876], [5.692693, 1.5195, 4.563876], [14.70209, 0.0, 1.767698], [7.333718, 1.5195, 1.767698], [3.389597, 0.0, 2.823726], [10.757969, 1.5195, 2.823726]]}, "structure_after_relaxing_A": {"symbols": ["O", "O", "O", "O", "O", "O", "O", "O", "O", "O", "O", "O", "Al", "Al", "Al", "Ga", "Ga", "Ga", "Ga", "Ga"], "cell": [[14.736743, 0.0, 0.0], [0.0, 3.039, 0.0], [3.445136, 0.0, 4.581232]], "positions": [[3.366894, 0.0, 0.989491], [10.685802, 1.5195, 0.977762], [13.026165, -0.0, 0.95332], [5.727219, 1.5195, 0.944212], [8.285823, -0.0, 1.168453], [15.57376, 1.5195, 1.206812], [9.942238, 0.0, 3.404323], [2.515341, 1.5195, 3.410379], [5.099283, 0.0, 3.573707], [12.503908, 1.5195, 3.625281], [14.843493, 0.0, 3.618085], [7.559053, 1.5195, 3.590447], [5.052019, 0.0, 0.01432], [12.354915, 1.5195, 0.018298], [13.170861, 0.0, 4.571819], [5.798531, 1.5195, 4.563366], [14.681985, -0.0, 1.752213], [7.394393, 1.5195, 1.723624], [3.406225, 0.0, 2.856964], [10.83089, 1.5195, 2.849446]]}}, {"material": "β-Al₀.₅Ga₁.₅O₃", "is_an_ordered_model_of_an_alloy": true, "strains_along_the_cell_vectors_in_the_plane_percent": [0.95, 1.06], "principal_strains_in_the_plane_percent": [0.95, 1.06], "strain_along_the_growth_percent": -0.75, "mean_bonds_A": {"Al–O": 1.952, "Ga–O": 2.0, "Ga–O in tetrahedra": 1.849}, "electronic_permittivity_r2scan": 3.57, "share_of_exact_exchange": 0.28, "orbitals_of_the_edges_r2scan": {"valence": {"O 2p": 0.984, "Ga 3d": 0.01}, "conduction": {"O 2s": 0.305, "O 2p": 0.045, "Al 3s": 0.078, "Ga 4s": 0.562, "Ga 4p": 0.009}}, "gap_eV": {"r²SCAN": 3.244, "HSE06": 4.371, "dielectric-dependent hybrid": 5.409, "that hybrid with spin–orbit coupling": 5.409}, "structure_before_relaxing_A": {"symbols": ["O", "O", "O", "O", "O", "O", "O", "O", "O", "O", "O", "O", "Al", "Ga", "Al", "Ga", "Ga", "Ga", "Ga", "Ga"], "cell": [[14.736743, 0.0, 0.0], [0.0, 3.039, 0.0], [3.377972, 0.0, 4.624077]], "positions": [[3.282477, 0.0, 1.003425], [10.650848, 1.5195, 1.003425], [13.048335, 0.0, 1.017297], [5.679963, 1.5195, 1.017297], [8.204587, 0.0, 1.22538], [15.572959, 1.5195, 1.22538], [9.910128, 0.0, 3.398696], [2.541756, 1.5195, 3.398696], [5.066381, 0.0, 3.60678], [12.434753, 1.5195, 3.60678], [14.832239, 0.0, 3.620652], [7.463867, 1.5195, 3.620652], [5.030761, 0.0, 0.027744], [12.399132, 1.5195, 0.027744], [13.083955, 0.0, 4.596332], [5.715583, 1.5195, 4.596332], [14.710956, 0.0, 1.78027], [7.342584, 1.5195, 1.78027], [3.40376, 0.0, 2.843807], [10.772131, 1.5195, 2.843807]]}, "structure_after_relaxing_A": {"symbols": ["O", "O", "O", "O", "O", "O", "O", "O", "O", "O", "O", "O", "Al", "Ga", "Al", "Ga", "Ga", "Ga", "Ga", "Ga"], "cell": [[14.736743, 0.0, 0.0], [0.0, 3.039, 0.0], [3.438344, 0.0, 4.616815]], "positions": [[3.378862, -0.0, 0.982559], [10.616387, 1.5195, 1.002012], [13.048662, 0.0, 1.018522], [5.714154, 1.5195, 0.951101], [8.254055, -0.0, 1.183468], [15.601822, 1.5195, 1.215454], [9.921033, 0.0, 3.433347], [2.573265, 1.5195, 3.401361], [5.126425, -0.0, 3.598293], [12.460933, 1.5195, 3.665714], [14.796225, 0.0, 3.634257], [7.5587, 1.5195, 3.614803], [5.054068, 0.0, 0.006472], [12.36268, 1.5195, 0.022532], [13.121019, -0.0, 4.610343], [5.812408, 1.5195, 4.594283], [14.721225, 0.0, 1.770674], [7.374949, 1.5195, 1.746745], [3.453862, -0.0, 2.846142], [10.800138, 1.5195, 2.87007]]}}], "superlattice": {"thicknesses_A": {"β-Al₀.₅Ga₁.₅O₃": 13.9, "β-Al₀.₇₅Ga₁.₂₅O₃": 13.7}, "atoms_held": [1, 4, 7, 10, 13, 16, 19, 22, 25, 28, 31, 34, 37, 40, 43, 46, 49, 52, 55, 58, 61, 64, 67, 70, 73, 76, 79, 82, 85, 88, 91, 94, 97, 100, 103, 106, 109, 112, 115, 118], "structure_before_relaxing_A": {"symbols": ["O", "O", "O", "O", "O", "O", "O", "O", "O", "O", "O", "O", "O", "O", "O", "O", "O", "O", "O", "O", "O", "O", "O", "O", "O", "O", "O", "O", "O", "O", "O", "O", "O", "O", "O", "O", "Al", "Al", "Al", "Ga", "Ga", "Ga", "Al", "Al", "Al", "Ga", "Ga", "Ga", "Ga", "Ga", "Ga", "Ga", "Ga", "Ga", "Ga", "Ga", "Ga", "Ga", "Ga", "Ga", "O", "O", "O", "O", "O", "O", "O", "O", "O", "O", "O", "O", "O", "O", "O", "O", "O", "O", "O", "O", "O", "O", "O", "O", "O", "O", "O", "O", "O", "O", "O", "O", "O", "O", "O", "O", "Al", "Al", "Al", "Al", "Al", "Al", "Al", "Al", "Al", "Ga", "Ga", "Ga", "Ga", "Ga", "Ga", "Ga", "Ga", "Ga", "Ga", "Ga", "Ga", "Ga", "Ga", "Ga"], "cell": [[14.736743, 0.0, 0.0], [0.0, 3.039, 0.0], [5.913697, 0.0, 27.594141]], "positions": [[3.378862, 0.0, 0.982559], [6.817206, 0.0, 5.599374], [10.25555, 0.0, 10.216189], [10.616387, 1.5195, 1.002012], [14.054731, 1.5195, 5.618827], [2.756332, 1.5195, 10.235642], [13.048662, 0.0, 1.018522], [1.750263, 0.0, 5.635337], [5.188607, 0.0, 10.252152], [5.714154, 1.5195, 0.951101], [9.152498, 1.5195, 5.567916], [12.590842, 1.5195, 10.184731], [8.254055, 0.0, 1.183468], [11.692399, 0.0, 5.800283], [15.130743, 0.0, 10.417098], [0.865079, 1.5195, 1.215454], [4.303423, 1.5195, 5.832269], [7.741767, 1.5195, 10.449084], [9.921033, 0.0, 3.433347], [13.359377, 0.0, 8.050162], [16.797721, 0.0, 12.666977], [2.573265, 1.5195, 3.401361], [6.011609, 1.5195, 8.018176], [9.449953, 1.5195, 12.634991], [5.126425, 0.0, 3.598293], [8.564769, 0.0, 8.215108], [12.003113, 0.0, 12.831923], [12.460933, 1.5195, 3.665714], [15.899277, 1.5195, 8.282529], [4.600878, 1.5195, 12.899344], [14.796225, 0.0, 3.634257], [3.497826, 0.0, 8.251072], [6.93617, 0.0, 12.867887], [7.5587, 1.5195, 3.614803], [10.997044, 1.5195, 8.231618], [14.435388, 1.5195, 12.848433], [5.054068, 0.0, 0.006472], [8.492412, 0.0, 4.623287], [11.930756, 0.0, 9.240102], [12.36268, 1.5195, 0.022532], [1.064281, 1.5195, 4.639347], [4.502625, 1.5195, 9.256162], [13.121019, 0.0, 4.610343], [16.559363, 0.0, 9.227158], [5.260964, 0.0, 13.843973], [5.812408, 1.5195, 4.594283], [9.250752, 1.5195, 9.211098], [12.689096, 1.5195, 13.827913], [14.721225, 0.0, 1.770674], [3.422826, 0.0, 6.387489], [6.86117, 0.0, 11.004304], [7.374949, 1.5195, 1.746745], [10.813293, 1.5195, 6.36356], [14.251637, 1.5195, 10.980375], [3.453862, 0.0, 2.846142], [6.892206, 0.0, 7.462957], [10.33055, 0.0, 12.079772], [10.800138, 1.5195, 2.87007], [14.238482, 1.5195, 7.486885], [2.940083, 1.5195, 12.1037], [13.681926, 0.0, 14.839936], [17.127062, 0.0, 19.421168], [5.835455, 0.0, 24.0024], [6.264091, 1.5195, 14.828207], [9.709227, 1.5195, 19.409439], [13.154363, 1.5195, 23.990671], [8.604454, 0.0, 14.803765], [12.04959, 0.0, 19.384997], [15.494726, 0.0, 23.966229], [16.042251, 1.5195, 14.794657], [4.750644, 1.5195, 19.375889], [8.19578, 1.5195, 23.957121], [3.864112, 0.0, 15.018898], [7.309248, 0.0, 19.60013], [10.754384, 0.0, 24.181362], [11.152049, 1.5195, 15.057257], [14.597185, 1.5195, 19.638489], [18.042321, 1.5195, 24.219721], [5.520527, 0.0, 17.254768], [8.965663, 0.0, 21.836], [12.410799, 0.0, 26.417232], [12.830373, 1.5195, 17.260824], [16.275509, 1.5195, 21.842056], [19.720645, 1.5195, 26.423288], [15.414315, 0.0, 17.424152], [18.859451, 0.0, 22.005384], [7.567844, 0.0, 26.586616], [8.082197, 1.5195, 17.475726], [11.527333, 1.5195, 22.056958], [14.972469, 1.5195, 26.63819], [10.421782, 0.0, 17.46853], [13.866918, 0.0, 22.049762], [17.312054, 0.0, 26.630994], [17.874085, 1.5195, 17.440892], [6.582478, 1.5195, 22.022124], [10.027614, 1.5195, 26.603356], [15.367051, 0.0, 13.864765], [4.075444, 0.0, 18.445997], [7.52058, 0.0, 23.027229], [7.933204, 1.5195, 13.868743], [11.37834, 1.5195, 18.449975], [14.823476, 1.5195, 23.031207], [8.74915, 0.0, 18.422264], [12.194286, 0.0, 23.003496], [15.639422, 0.0, 27.584728], [16.113563, 1.5195, 18.413811], [19.558699, 1.5195, 22.995043], [8.267092, 1.5195, 27.576275], [10.260274, 0.0, 15.602658], [13.70541, 0.0, 20.18389], [17.150546, 0.0, 24.765122], [17.709425, 1.5195, 15.574069], [6.417818, 1.5195, 20.155301], [9.862954, 1.5195, 24.736533], [13.721257, 0.0, 16.707409], [17.166393, 0.0, 21.288641], [5.874786, 0.0, 25.869873], [6.409179, 1.5195, 16.699891], [9.854315, 1.5195, 21.281123], [13.299451, 1.5195, 25.862355]]}, "structure_after_relaxing_A": {"symbols": ["O", "O", "O", "O", "O", "O", "O", "O", "O", "O", "O", "O", "O", "O", "O", "O", "O", "O", "O", "O", "O", "O", "O", "O", "O", "O", "O", "O", "O", "O", "O", "O", "O", "O", "O", "O", "Al", "Al", "Al", "Ga", "Ga", "Ga", "Al", "Al", "Al", "Ga", "Ga", "Ga", "Ga", "Ga", "Ga", "Ga", "Ga", "Ga", "Ga", "Ga", "Ga", "Ga", "Ga", "Ga", "O", "O", "O", "O", "O", "O", "O", "O", "O", "O", "O", "O", "O", "O", "O", "O", "O", "O", "O", "O", "O", "O", "O", "O", "O", "O", "O", "O", "O", "O", "O", "O", "O", "O", "O", "O", "Al", "Al", "Al", "Al", "Al", "Al", "Al", "Al", "Al", "Ga", "Ga", "Ga", "Ga", "Ga", "Ga", "Ga", "Ga", "Ga", "Ga", "Ga", "Ga", "Ga", "Ga", "Ga"], "cell": [[14.736743, 0.0, 0.0], [0.0, 3.039, 0.0], [5.913697, 0.0, 27.594141]], "positions": [[3.379635, 0.0, 0.988314], [6.817206, 0.0, 5.599374], [10.248989, 0.0, 10.228822], [10.611102, 1.5195, 1.014392], [14.054731, 1.5195, 5.618827], [2.759763, 1.5195, 10.236717], [13.038299, 0.0, 1.029714], [1.750263, 0.0, 5.635337], [5.192382, 0.0, 10.256296], [5.715099, 1.5195, 0.955346], [9.152498, 1.5195, 5.567916], [12.593494, 1.5195, 10.183269], [8.250545, 0.0, 1.189336], [11.692399, 0.0, 5.800283], [15.133347, 0.0, 10.420215], [0.861026, 1.5195, 1.222483], [4.303423, 1.5195, 5.832269], [7.738536, 1.5195, 10.442597], [9.921136, 0.0, 3.437412], [13.359377, 0.0, 8.050162], [16.808449, 0.0, 12.668676], [2.574373, 1.5195, 3.403996], [6.011609, 1.5195, 8.018176], [9.392304, 1.5195, 12.658651], [5.128839, 0.0, 3.599101], [8.564769, 0.0, 8.215108], [11.97221, -0.0, 12.830457], [12.463442, 1.5195, 3.669167], [15.899277, 1.5195, 8.282529], [4.630259, 1.5195, 12.884777], [14.796813, 0.0, 3.637133], [3.497826, 0.0, 8.251072], [6.987719, 0.0, 12.875086], [7.55927, 1.5195, 3.618031], [10.997044, 1.5195, 8.231618], [14.426655, 1.5195, 12.850272], [5.055425, 0.0, 0.013021], [8.492412, 0.0, 4.623287], [11.930535, 0.0, 9.246606], [12.352538, 1.5195, 0.030125], [1.064281, 1.5195, 4.639347], [4.505394, 1.5195, 9.258714], [13.122938, 0.0, 4.614164], [16.559363, 0.0, 9.227158], [5.301888, 0.0, 13.824283], [5.813051, 1.5195, 4.597788], [9.250752, 1.5195, 9.211098], [12.670391, 1.5195, 13.822827], [14.714088, 0.0, 1.774631], [3.422826, 0.0, 6.387489], [6.866606, 0.0, 11.010387], [7.373567, 1.5195, 1.753377], [10.813293, 1.5195, 6.36356], [14.252551, 1.5195, 10.980412], [3.454913, 0.0, 2.851657], [6.892206, 0.0, 7.462957], [10.28518, -0.0, 12.099383], [10.802319, 1.5195, 2.879528], [14.238482, 1.5195, 7.486885], [2.954081, 1.5195, 12.10485], [13.681361, -0.0, 14.834473], [17.127062, 0.0, 19.421168], [5.841565, -0.0, 23.990103], [6.26969, 1.5195, 14.81579], [9.709227, 1.5195, 19.409439], [13.15106, 1.5195, 23.989421], [8.614822, -0.0, 14.792432], [12.04959, 0.0, 19.384997], [15.49093, -0.0, 23.962466], [16.041885, 1.5195, 14.790053], [4.750644, 1.5195, 19.375889], [8.193265, 1.5195, 23.958136], [3.867557, -0.0, 15.01355], [7.309248, 0.0, 19.60013], [10.751685, -0.0, 24.178191], [11.156763, 1.5195, 15.050657], [14.597185, 1.5195, 19.638489], [18.045543, 1.5195, 24.22623], [5.520845, -0.0, 17.250815], [8.965663, 0.0, 21.836], [12.400072, -0.0, 26.41493], [12.829941, 1.5195, 17.258715], [16.275509, 1.5195, 21.842056], [19.779418, 1.5195, 26.400705], [15.412468, -0.0, 17.423286], [18.859451, 0.0, 22.005384], [7.599527, 0.0, 26.588474], [8.079903, 1.5195, 17.472345], [11.527333, 1.5195, 22.056958], [14.942452, 1.5195, 26.653729], [10.421572, -0.0, 17.465823], [13.866918, 0.0, 22.049762], [17.260055, -0.0, 26.623748], [17.873589, 1.5195, 17.437865], [6.582478, 1.5195, 22.022124], [10.036579, 1.5195, 26.601673], [15.366449, -0.0, 13.857993], [4.075444, 0.0, 18.445997], [7.521172, -0.0, 23.020298], [7.943432, 1.5195, 13.860963], [11.37834, 1.5195, 18.449975], [14.82041, 1.5195, 23.028646], [8.747112, -0.0, 18.418615], [12.194286, 0.0, 23.003496], [15.598115, -0.0, 27.60471], [16.113088, 1.5195, 18.41047], [19.558699, 1.5195, 22.995043], [8.286713, 1.5195, 27.582156], [10.26731, -0.0, 15.598535], [13.70541, 0.0, 20.18389], [17.145009, -0.0, 24.758786], [17.711042, 1.5195, 15.567667], [6.417818, 1.5195, 20.155301], [9.861994, 1.5195, 24.736558], [13.720544, -0.0, 16.702112], [17.166393, 0.0, 21.288641], [5.921188, 0.0, 25.850524], [6.407293, 1.5195, 16.690112], [9.854315, 1.5195, 21.281123], [13.285562, 1.5195, 25.86096]]}}, "run_times": ["r²SCAN relaxation of a strained layer in the DFT code (20 atoms): 46 s on 16 vCPUs (Intel Xeon).", "r²SCAN bands and permittivity of a strained layer in the DFT code (20 atoms): 166 s on 16 vCPUs (AMD EPYC).", "r²SCAN, HSE06, dielectric-dependent hybrid and spin–orbit levels of a strained layer in the DFT code (20 atoms): 38 s on 16 vCPUs (AMD EPYC).", "r²SCAN relaxation of a strained layer in the DFT code (20 atoms): 30 s on 16 vCPUs (Intel Xeon).", "r²SCAN bands and permittivity of a strained layer in the DFT code (20 atoms): 51 s on 16 vCPUs (AMD EPYC).", "r²SCAN, HSE06, dielectric-dependent hybrid and spin–orbit levels of a strained layer in the DFT code (20 atoms): 83 s on 16 vCPUs (AMD EPYC).", "r²SCAN relaxation of the superlattice (120 atoms): 73 s on 16 vCPUs (Intel Xeon)."]}